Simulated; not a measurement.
{"formula": "SrAgTaS4", "space_group": "P2_1/m", "property": "band gap", "method": {"name": "HSE06, without phonons or spin–orbit coupling, but for the values that name the coupling", "program": "dft", "known_error": "In our tests on nine compounds of Cu with an early transition metal, HSE06 was usually too wide, by 0.3 eV on average, and in two such oxides of Ag it was within 0.25."}, "notes": ["HSE06's band edges were sought on its k-mesh, at points where the ground state's bands lie at or near their edges, and where its own levels pointed to a narrower gap. So a place that symmetry doesn't fix is usually taken from those bands, and is only rough.", "The change that spin–orbit coupling makes to the gap is from HSE06 made self-consistent with it.", "Coordinates of k are in the reciprocal axes of the conventional cell."], "caution": "The crystal's structure or ground state is in some doubt; see the notes after the results.", "structure": {"cell": {"a": 6.23, "b": 7.042, "c": 7.95, "beta": 104.18}, "sites": [["Ag", "2e", 0.2306, 0.25, 0.3979], ["Sr", "2e", 0.2721, 0.25, 0.9317], ["Ta", "2e", 0.7242, 0.25, 0.3173], ["S", "2e", 0.8953, 0.25, 0.0951], ["S", "2e", 0.9538, 0.25, 0.5877], ["S", "4f", 0.4836, 0.0012, 0.2637]], "relaxed_in": "r²SCAN+rVV10", "starting_structure": "a calculated one from the Alexandria database"}, "values": {"band_gap_eV": 2.88, "gap_type": "indirect", "valence_top_at": "zone-boundary point k = (0.5, 0, 0)", "conduction_bottom_at": "near k = (0.06, 0, −0.32)", "least_direct_gap_eV": 3.15, "least_direct_gap_at": "near k = (0.01, 0.44, 0.49)", "band_gap_with_spin_orbit_eV": 2.86, "least_direct_gap_with_spin_orbit_eV": 3.13}, "ground_state": {"method": "r²SCAN+rVV10", "program": "dft", "energy_above_hull_meV_per_atom": 74, "band_gap_eV": 2.24, "band_gap_with_spin_orbit_eV": 2.22, "magnetic_order": "none"}, "notes_on_the_results": {"notes": ["The remaining notes are on the crystal's structure and ground state.", "The crystal's relaxation moved far from the starting structure."]}, "run_times": {"this_property": ["HSE06 single point with band energies, 2 runs (14 atoms): 16 s (12 k-points, bands at 4 k-points) and 27 s (30 k-points, bands at 10 k-points) on 16 vCPUs (AMD EPYC).", "HSE06+SOC single point with band energies (14 atoms, 12 k-points, bands at 4 k-points): 1.9 min on 16 vCPUs (AMD EPYC).", "Together these used 41 vCPU-minutes."]}}